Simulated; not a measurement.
{"formula": "Zr5Ir3", "space_group": "P6_3/mcm", "property": "electric field gradients and quadrupole couplings", "method": {"name": "r²SCAN", "program": "dft", "known_error": "These runs use's own PAW data, which differ from the ground state's."}, "notes": ["The gradients are for atoms at rest. Vzz is the tensor's principal value of largest size. A coupling is the size of eQVzz/h, for the isotope's tabulated quadrupole moment Q (Stone, IAEA, INDC(NDS)-0833, 2021). A site's number counts its element's sites in the structure's order.", "Spin–orbit coupling is left out, which can move the gradients at and beside Ir. In our tests it moved some heavy elements' by next to nothing, and Bi's in Bi₂Se₃ by over half.", "The remaining notes are on the crystal's structure and ground state.", "A real form can lie above another if it is made at high pressure or temperature. DFT can also misrank two forms, as r²SCAN puts rutile above anatase, and hcp Co above bcc."], "caution": "Some of these results are doubtful; see the notes after them.", "structure": {"cell": {"a": 8.039, "c": 5.52}, "sites": [["Zr", "4d", "1/3", "2/3", 0], ["Zr", "6g", 0.2427, 0, 0.25], ["Ir", "6g", 0.6024, 0, 0.25]], "relaxed_in": "r²SCAN", "starting_structure": "a calculated one from the Materials Project"}, "values": {"sites": {"Zr1": {"Vzz_1e21_V_per_m2": 11.2, "asymmetry": 0.0, "isotope": "91Zr", "quadrupole_coupling_size_MHz": 47.8, "highest_NQR_line_MHz": 14.3}, "Zr2": {"Vzz_1e21_V_per_m2": -3.2, "asymmetry": 0.52, "isotope": "91Zr", "quadrupole_coupling_size_MHz": 13.6, "highest_NQR_line_MHz": 3.9}, "Ir": {"Vzz_1e21_V_per_m2": 2.14, "asymmetry": 0.09, "Vzz_axis": "at right angles to c", "isotope": "191Ir", "quadrupole_coupling_size_MHz": 42.3, "highest_NQR_line_MHz": 21.2}}}, "ground_state": {"method": "r²SCAN", "program": "dft", "energy_above_hull_meV_per_atom": 10, "magnetic_order": "none"}, "notes_on_the_results": {"notes": ["At Ir, a coarser mesh of k-points changes the gradient by 14%.", "Among the atoms of Ir, Vzz lies along 3 different directions.", "By Löwdin's projections in the DFT code, Ir's d orbitals hold 7.98 electrons, and dxy + dx²−y² − (dxz + dyz)/2 − dz² is −0.02, with z along the axis of Vzz. These counts move charge from anions to cations, so they compare only between sites with like neighbours, and to about 0.03 electron. A positive imbalance makes Vzz more positive, but uneven p orbitals, which aren't counted, often outweigh it.", "The gradient at Ir is less sure than the known error says.", "At Zr1 and Zr2, a coarser mesh of k-points may change the gradient by up to a quarter, or by 0.04 × 10²¹ V/m² where it is small.", "The remaining notes are on the crystal's structure and ground state.", "The crystal lies 10 meV per atom above another structure of this formula, one from the Materials Project in space group P6_122."]}, "run_times": {"this_property": ["r²SCAN single point with electric field gradients (16 atoms, 768 k-points): 1.9 min on 4 vCPUs (Intel Xeon).", "r²SCAN single point with electric field gradients on a coarser k-mesh as a check (16 atoms, 324 k-points): 67 s on 4 vCPUs (Intel Xeon).", "r²SCAN single point (16 atoms, 324 k-points): 28 s on 4 vCPUs (AMD EPYC).", "Together these used 14 vCPU-minutes."]}}